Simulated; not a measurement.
{"series": "H, at the dangling bond that H192 leaves in a stack of amorphous HfO₂ on monolayer MoS₂, and in stacks of the same bonding, by the sheet's metal", "what_changes": "the sheet's metal", "about": "These values are gathered from the members' own records, and the series may have further members that aren't given here. A pair of members is compared in the methods that have both. The methods disagree on it if two put it in opposite orders, each by more than any stated margin, and it's otherwise too close to tell if one is within that margin. Signs are counted likewise. A percentage is null where the mean size is within the margin. Agreement between methods doesn't show that they're right.", "quantities": [{"quantity": "the binding energy against the free atoms or radicals, in eV, with the Fermi level at mid-gap in the material that each member names", "methods_and_checks": [{"for": ["Mo: a dangling bond on O, backed by two Hf, with monolayer MoS₂"], "about": "Plane-wave PAW DFT, with waves that fade out about a cutoff of 510 eV and end at 561, the one k-point (¼, ¼, ¼) and 0.01 eV of Gaussian smearing. The meta-GGA r²SCAN and the screened hybrid HSE06 each relaxed all the atoms, at a fixed lattice. In this stack r²SCAN has rVV10 and HSE06 has D3(BJ), and the others have no dispersion. In the model that corrects for periodic images, the sheet has its bulk crystal's permittivities over one layer's spacing, and a further 0.6 Å of vacuum, with smoothed edges, parts it from the insulator on each side. That width was fitted to the far atoms' potentials in 58 charged states of such stacks with glasses, and in five with h-BN. The learned potential PET-MAD proposed the forms. Each defect is in its lowest held charge, and a group such as OH is whole unless a note says otherwise. A layer's band edges are calculated apart, in the same functional on a k-mesh, and lined up by the potential at its inner atoms. They are the bulk material's, and lack a thin layer's confinement, though a monolayer's are those of the lone sheet. A crystal's have r²SCAN's shift from spin–orbit coupling, which nothing else has, and a glass's lie in the tails of its bands. Against 10 measured activation energies of H₂'s reaction with dangling bonds and of the H's loss, with zero-point terms, HSE06 was 0.35 eV off on average (16% of their size). That missed our marks, but beat predicting no change between like cases. The others' mean misses were: HISS 0.36 eV (17%), r²SCAN 0.39 eV (18%). At the Si and Ge of a channel, its barriers counted from H₂ in the gas were on average 0.33 eV too low (21%), and its energies to free an H atom 0.48 eV too high (18%). Some of the measured barriers count from H₂ dissolved in the oxide, which could move that first error by 0.1 eV (6%) either way. Those are all in Si, SiGe, SiC or SiO₂, and no other material's, passivant's or step's energy was checked. r²SCAN's anharmonic X–H stretches were on average 2.6% from 12 measured ones, some of them on free surfaces. That failed our check, as it did no better between like cases than predicting no change. Against 10 measured levels of dangling bonds at Si and SiC under SiO₂, HSE06 was 0.58 eV off on average (28% of the gap). That failed our check, as it did no better between like cases than predicting no change. On Si its +1/0 levels were on average 0.31 eV too low (28%), and its 0/−1 levels 0.13 eV too high (12%). On SiC those of a C adatom over a second-layer C, which may not be the measured centre, were 2.01 eV too high (62%). Against 46 measured levels of main-group defects in bulk crystals, placed in the middle of such stacks' channels, HSE06 gave a value for 43, and was 0.13 eV off on average (7% of the gap). That missed our marks, but beat predicting no change between like cases. Against 24 measured levels of transition metals placed likewise, HSE06 was 0.18 eV off on average (13% of the gap). That passed our check. Against 9 measured levels in insulators, which are less surely assigned, HSE06 gave a value for 7, and was 0.54 eV off on average (8% of the insulator's calculated gap), mostly too low. That missed our marks, but beat predicting no change between like cases. Against 36 measured valence offsets at insulators, HSE06 was 0.73 eV off on average (36% of their size), mostly too low. That missed our marks, but beat predicting no change between like cases. HSE06's isotropic hyperfine couplings were a median of 22% from 9 measured ones. That missed our marks, but beat predicting no change between like cases."}, {"for": ["W: a dangling bond on O, backed by two Hf, with monolayer WS₂"], "about": "Plane-wave PAW DFT, with waves that fade out about a cutoff of 510 eV and end at 561, the one k-point (¼, ¼, ¼) and 0.01 eV of Gaussian smearing. The meta-GGA r²SCAN and the screened hybrid HSE06 each relaxed all the atoms, at a fixed lattice. In this stack r²SCAN has rVV10 and HSE06 has D3(BJ), and the others have no dispersion. In the model that corrects for periodic images, the sheet has its bulk crystal's permittivities over one layer's spacing, and a further 0.6 Å of vacuum, with smoothed edges, parts it from the insulator on each side. That width was fitted to the far atoms' potentials in 58 charged states of such stacks with glasses, and in five with h-BN. The learned potential PET-MAD proposed the forms. Each defect is in its lowest held charge, and a group such as OH is whole unless a note says otherwise. A layer's band edges are calculated apart, in the same functional on a k-mesh, and lined up by the potential at its inner atoms. They are the bulk material's, and lack a thin layer's confinement, though a monolayer's are those of the lone sheet. A crystal's have r²SCAN's shift from spin–orbit coupling, which nothing else has, and a glass's lie in the tails of its bands. Against 10 measured activation energies of H₂'s reaction with dangling bonds and of the H's loss, with zero-point terms, HSE06 was 0.35 eV off on average (16% of their size). That missed our marks, but beat predicting no change between like cases. The others' mean misses were: HISS 0.36 eV (17%), r²SCAN 0.39 eV (18%). At the Si and Ge of a channel, its barriers counted from H₂ in the gas were on average 0.33 eV too low (21%), and its energies to free an H atom 0.48 eV too high (18%). Some of the measured barriers count from H₂ dissolved in the oxide, which could move that first error by 0.1 eV (6%) either way. Those are all in Si, SiGe, SiC or SiO₂, and no other material's, passivant's or step's energy was checked. r²SCAN's anharmonic X–H stretches were on average 2.6% from 12 measured ones, some of them on free surfaces. That failed our check, as it did no better between like cases than predicting no change. Against 10 measured levels of dangling bonds at Si and SiC under SiO₂, HSE06 was 0.58 eV off on average (28% of the gap). That failed our check, as it did no better between like cases than predicting no change. On Si its +1/0 levels were on average 0.31 eV too low (28%), and its 0/−1 levels 0.13 eV too high (12%). On SiC those of a C adatom over a second-layer C, which may not be the measured centre, were 2.01 eV too high (62%). Against 46 measured levels of main-group defects in bulk crystals, placed in the middle of such stacks' channels, HSE06 gave a value for 43, and was 0.13 eV off on average (7% of the gap). That missed our marks, but beat predicting no change between like cases. Against 24 measured levels of transition metals placed likewise, HSE06 was 0.18 eV off on average (13% of the gap). That passed our check. Against 9 measured levels in insulators, which are less surely assigned, HSE06 gave a value for 7, and was 0.54 eV off on average (8% of the insulator's calculated gap), mostly too low. That missed our marks, but beat predicting no change between like cases. Against 36 measured valence offsets at insulators, HSE06 was 0.73 eV off on average (36% of their size), mostly too low. That missed our marks, but beat predicting no change between like cases. HSE06's isotropic hyperfine couplings were a median of 22% from 9 measured ones. That missed our marks, but beat predicting no change between like cases."}], "members": [{"member": "Mo: a dangling bond on O, backed by two Hf, with monolayer MoS₂", "note": "At mid-gap HSE06 has the charge −1 when bare, and 0 with the passivant.", "HSE06": 4.52, "HISS": 4.65, "r²SCAN": 4.27}, {"member": "W: a dangling bond on O, backed by two Hf, with monolayer WS₂", "note": "At mid-gap HSE06 has the charge −1 when bare, and 0 with the passivant.", "HSE06": 4.11, "HISS": 4.19, "r²SCAN": 3.92}], "agreement": {"margin": 0.05, "all methods": {"on_each_member's_sign": {"agree": 2, "disagree": 0}, "on_each_pair's_order": {"agree": 1, "disagree": 0}}, "HISS against HSE06": {"on_each_member's_sign": {"agree": 2, "disagree": 0}, "on_each_pair's_order": {"agree": 1, "disagree": 0}, "mean_difference": 0.105, "mean_absolute_difference_as_percent_of_the_mean_size": 2.4, "mean_absolute_difference_in_changes_between_members_as_percent_of_their_mean_size": 12.2}, "r²SCAN against HSE06": {"on_each_member's_sign": {"agree": 2, "disagree": 0}, "on_each_pair's_order": {"agree": 1, "disagree": 0}, "mean_difference": -0.22, "mean_absolute_difference_as_percent_of_the_mean_size": 5.1, "mean_absolute_difference_in_changes_between_members_as_percent_of_their_mean_size": 14.6}}}, {"quantity": "the energy that passivation takes up, in eV, with atoms exchanged with their elements and the Fermi level at mid-gap in the material that each member names", "methods_and_checks": [{"for": ["Mo: a dangling bond on O, backed by two Hf, with monolayer MoS₂"], "about": "Plane-wave PAW DFT, with waves that fade out about a cutoff of 510 eV and end at 561, the one k-point (¼, ¼, ¼) and 0.01 eV of Gaussian smearing. The meta-GGA r²SCAN and the screened hybrid HSE06 each relaxed all the atoms, at a fixed lattice. In this stack r²SCAN has rVV10 and HSE06 has D3(BJ), and the others have no dispersion. In the model that corrects for periodic images, the sheet has its bulk crystal's permittivities over one layer's spacing, and a further 0.6 Å of vacuum, with smoothed edges, parts it from the insulator on each side. That width was fitted to the far atoms' potentials in 58 charged states of such stacks with glasses, and in five with h-BN. The learned potential PET-MAD proposed the forms. Each defect is in its lowest held charge, and a group such as OH is whole unless a note says otherwise. A layer's band edges are calculated apart, in the same functional on a k-mesh, and lined up by the potential at its inner atoms. They are the bulk material's, and lack a thin layer's confinement, though a monolayer's are those of the lone sheet. A crystal's have r²SCAN's shift from spin–orbit coupling, which nothing else has, and a glass's lie in the tails of its bands. Against 10 measured activation energies of H₂'s reaction with dangling bonds and of the H's loss, with zero-point terms, HSE06 was 0.35 eV off on average (16% of their size). That missed our marks, but beat predicting no change between like cases. The others' mean misses were: HISS 0.36 eV (17%), r²SCAN 0.39 eV (18%). At the Si and Ge of a channel, its barriers counted from H₂ in the gas were on average 0.33 eV too low (21%), and its energies to free an H atom 0.48 eV too high (18%). Some of the measured barriers count from H₂ dissolved in the oxide, which could move that first error by 0.1 eV (6%) either way. Those are all in Si, SiGe, SiC or SiO₂, and no other material's, passivant's or step's energy was checked. r²SCAN's anharmonic X–H stretches were on average 2.6% from 12 measured ones, some of them on free surfaces. That failed our check, as it did no better between like cases than predicting no change. Against 10 measured levels of dangling bonds at Si and SiC under SiO₂, HSE06 was 0.58 eV off on average (28% of the gap). That failed our check, as it did no better between like cases than predicting no change. On Si its +1/0 levels were on average 0.31 eV too low (28%), and its 0/−1 levels 0.13 eV too high (12%). On SiC those of a C adatom over a second-layer C, which may not be the measured centre, were 2.01 eV too high (62%). Against 46 measured levels of main-group defects in bulk crystals, placed in the middle of such stacks' channels, HSE06 gave a value for 43, and was 0.13 eV off on average (7% of the gap). That missed our marks, but beat predicting no change between like cases. Against 24 measured levels of transition metals placed likewise, HSE06 was 0.18 eV off on average (13% of the gap). That passed our check. Against 9 measured levels in insulators, which are less surely assigned, HSE06 gave a value for 7, and was 0.54 eV off on average (8% of the insulator's calculated gap), mostly too low. That missed our marks, but beat predicting no change between like cases. Against 36 measured valence offsets at insulators, HSE06 was 0.73 eV off on average (36% of their size), mostly too low. That missed our marks, but beat predicting no change between like cases. HSE06's isotropic hyperfine couplings were a median of 22% from 9 measured ones. That missed our marks, but beat predicting no change between like cases."}, {"for": ["W: a dangling bond on O, backed by two Hf, with monolayer WS₂"], "about": "Plane-wave PAW DFT, with waves that fade out about a cutoff of 510 eV and end at 561, the one k-point (¼, ¼, ¼) and 0.01 eV of Gaussian smearing. The meta-GGA r²SCAN and the screened hybrid HSE06 each relaxed all the atoms, at a fixed lattice. In this stack r²SCAN has rVV10 and HSE06 has D3(BJ), and the others have no dispersion. In the model that corrects for periodic images, the sheet has its bulk crystal's permittivities over one layer's spacing, and a further 0.6 Å of vacuum, with smoothed edges, parts it from the insulator on each side. That width was fitted to the far atoms' potentials in 58 charged states of such stacks with glasses, and in five with h-BN. The learned potential PET-MAD proposed the forms. Each defect is in its lowest held charge, and a group such as OH is whole unless a note says otherwise. A layer's band edges are calculated apart, in the same functional on a k-mesh, and lined up by the potential at its inner atoms. They are the bulk material's, and lack a thin layer's confinement, though a monolayer's are those of the lone sheet. A crystal's have r²SCAN's shift from spin–orbit coupling, which nothing else has, and a glass's lie in the tails of its bands. Against 10 measured activation energies of H₂'s reaction with dangling bonds and of the H's loss, with zero-point terms, HSE06 was 0.35 eV off on average (16% of their size). That missed our marks, but beat predicting no change between like cases. The others' mean misses were: HISS 0.36 eV (17%), r²SCAN 0.39 eV (18%). At the Si and Ge of a channel, its barriers counted from H₂ in the gas were on average 0.33 eV too low (21%), and its energies to free an H atom 0.48 eV too high (18%). Some of the measured barriers count from H₂ dissolved in the oxide, which could move that first error by 0.1 eV (6%) either way. Those are all in Si, SiGe, SiC or SiO₂, and no other material's, passivant's or step's energy was checked. r²SCAN's anharmonic X–H stretches were on average 2.6% from 12 measured ones, some of them on free surfaces. That failed our check, as it did no better between like cases than predicting no change. Against 10 measured levels of dangling bonds at Si and SiC under SiO₂, HSE06 was 0.58 eV off on average (28% of the gap). That failed our check, as it did no better between like cases than predicting no change. On Si its +1/0 levels were on average 0.31 eV too low (28%), and its 0/−1 levels 0.13 eV too high (12%). On SiC those of a C adatom over a second-layer C, which may not be the measured centre, were 2.01 eV too high (62%). Against 46 measured levels of main-group defects in bulk crystals, placed in the middle of such stacks' channels, HSE06 gave a value for 43, and was 0.13 eV off on average (7% of the gap). That missed our marks, but beat predicting no change between like cases. Against 24 measured levels of transition metals placed likewise, HSE06 was 0.18 eV off on average (13% of the gap). That passed our check. Against 9 measured levels in insulators, which are less surely assigned, HSE06 gave a value for 7, and was 0.54 eV off on average (8% of the insulator's calculated gap), mostly too low. That missed our marks, but beat predicting no change between like cases. Against 36 measured valence offsets at insulators, HSE06 was 0.73 eV off on average (36% of their size), mostly too low. That missed our marks, but beat predicting no change between like cases. HSE06's isotropic hyperfine couplings were a median of 22% from 9 measured ones. That missed our marks, but beat predicting no change between like cases."}], "members": [{"member": "Mo: a dangling bond on O, backed by two Hf, with monolayer MoS₂", "note": "At mid-gap HSE06 has the charge −1 when bare, and 0 with the passivant.", "HSE06": -2.25, "HISS": -2.38, "r²SCAN": -1.93}, {"member": "W: a dangling bond on O, backed by two Hf, with monolayer WS₂", "note": "At mid-gap HSE06 has the charge −1 when bare, and 0 with the passivant.", "HSE06": -1.84, "HISS": -1.93, "r²SCAN": -1.58}], "agreement": {"margin": 0.05, "all methods": {"on_each_member's_sign": {"agree": 2, "disagree": 0}, "on_each_pair's_order": {"agree": 1, "disagree": 0}}, "HISS against HSE06": {"on_each_member's_sign": {"agree": 2, "disagree": 0}, "on_each_pair's_order": {"agree": 1, "disagree": 0}, "mean_difference": -0.11, "mean_absolute_difference_as_percent_of_the_mean_size": 5.4, "mean_absolute_difference_in_changes_between_members_as_percent_of_their_mean_size": 9.8}, "r²SCAN against HSE06": {"on_each_member's_sign": {"agree": 2, "disagree": 0}, "on_each_pair's_order": {"agree": 1, "disagree": 0}, "mean_difference": 0.29, "mean_absolute_difference_as_percent_of_the_mean_size": 14.2, "mean_absolute_difference_in_changes_between_members_as_percent_of_their_mean_size": 14.6}}}]}